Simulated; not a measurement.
{"formula": "FrClF4", "space_group": "Immm", "property": "refractive index and optical absorption", "method": {"name": "r²SCAN by independent particles, moved to HSE06's gap, without excitons, local fields, phonons or spin–orbit coupling", "program": "dft", "known_error": "In our tests on 54 crystals with direct gaps over 1.2 eV, it missed the refractive index measured below the gap by 3% on average, while Abbe numbers were about a quarter too high, and absorption near the edge was often only half the measured."}, "notes": ["Local fields, which are strong in a molecule or a molecular ion, would lower the index most along its bonds, and can halve the birefringence.", "The onsets rest on HSE06's gap, which is too narrow in such halides, and leave out excitons, which lower a real edge and so take back part of that error. In our tests on five, that gap lay from 1.5 eV under the measured edge of absorption to 0.3 above it.", "Coordinates of k are in the reciprocal axes of the conventional cell.", "The remaining notes are on the crystal's structure and ground state.", "Nearly all the compounds of Fr from which the hull is built are copies of like elements' compounds, so a missing competing phase is likelier than usual.", "The gap of a halide in r²SCAN is typically 25 to 35% too narrow, by our tests."], "values": {"refractive_index_at_long_wavelengths": 1.67, "electronic_permittivity": 2.78, "refractive_index_at_589_nm": 1.69, "refractive_index_at_589_nm_by_polarisation": {"along a": 1.44, "along b": 1.8, "along c": 1.81}, "birefringence_at_long_wavelengths": 0.342, "birefringence_at_589_nm": 0.371, "abbe_number": 36, "onset_of_direct_absorption_at_1_per_μm_eV": 5.84, "onset_above_band_gap_eV": 0.31, "onset_of_direct_absorption_at_10_per_μm_eV": 6.45, "direct_absorption_at_589_nm_per_μm": 0, "efficiency_of_an_ideal_solar_cell_0.5_μm_thick_by_direct_absorption_percent": 0.0}, "structure": {"cell": {"a": 5.656, "b": 6.939, "c": 12.148}, "sites": [["Fr", "4i", 0, 0, 0.217], ["Cl", "2b", 0, 0.5, 0.5], ["Cl", "2d", 0.5, 0, 0.5], ["F", "4g", 0, 0.2395, 0], ["F", "4j", 0.5, 0, 0.3494], ["F", "8l", 0, 0.3171, 0.3931]], "relaxed_in": "r²SCAN", "starting_structure": "a guess, made by putting other elements into another crystal's structure, with its cell estimated from like compounds, by learned potentials and a fit to DFT's volumes"}, "ground_state": {"method": "r²SCAN", "program": "dft", "energy_above_hull_meV_per_atom": 0, "magnetic_order": "none"}, "notes_on_the_results": {"notes": ["Every transition is moved up by 1.48 eV, which makes the least direct gap 5.53 eV, as in HSE06. That is also its band gap.", "The transition across r²SCAN's least direct gap, at the zone-boundary point k = (0, 0, 1), is forbidden or nearly so: its Kane energy 2|p|²/m is under 0.01 eV. The first transition at that point whose mean Kane energy is 1 eV or more lies 0.87 eV higher.", "Direct absorption that is under 1 per μm, but can still matter in a thick piece, begins at the least direct gap of 5.53 eV.", "Some polarisation reaches 1 per μm at 5.77 eV, and at 5.89 eV all of them do, a spread of 0.13 eV. By axis, it is first reached at 5.77 eV along a, 5.89 eV along b and 5.82 eV along c. In between, the strongest absorption falls back to 1.0 per μm, at 5.82 eV.", "Up to 13 eV, the mean ε₂, smoothed by 0.1 eV, has peaks of 11 at 6.7 eV, 0.65 at 7.9 eV and 6.1 at 8.8 eV."]}, "run_times": {"this_property": ["HSE06 single point with band energies (12 atoms, 32 k-points, bands at 3 k-points): 16 s on 16 vCPUs (Intel Xeon).", "r²SCAN single point with independent-particle optics, 2 runs (12 atoms, 75 k-points): 20 s (1 k-point for the optics, 25 empty bands) and 7.3 min (47 empty bands, k·p interpolation between the k-points) on 4 vCPUs (Intel Xeon).", "Together these used 35 vCPU-minutes."]}}